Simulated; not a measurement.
{"formula": "Ba2Bi2O7", "space_group": "Imma", "property": "point defect", "of": {"defect": "W on Bi's site", "site": ["Bi", "4b", 0, 0, 0.5]}, "method": {"name": "HSE06 supercell at one k-point, with the atoms held where r²SCAN left them after a search in PBEsol, and corrected for its size", "program": "VASP 6.6.1, with our DFT code for the band gap and the permittivities, and pydefect 0.10.1 for the correction"}, "notes": ["Charges from +1 to −1 were calculated, in a supercell of 88 atoms whose images lie 11.4 Å apart. There, at one mean-value k-point, away from Γ, VASP relaxed eleven defect structures with PBEsol, and then, with r²SCAN, the best at each charge that the defect held. A relaxation stops, often at its first step in the second functional, once it is predicted to gain under 4 meV more in the first or 8 meV in the second, and that gain is counted. One that runs out of steps may have up to 50 meV left. The size correction (after Kumagai and Oba) uses a static permittivity of 16.5 to 19.4 by axis. Of two sites it is on the one that is lowest at a charge of +1, by 0.33 eV in PBEsol. Its other charges were started only there, and on another site its levels may differ.", "Only the nearest neighbours are listed, so longer bonds may be left out.", "Spin–orbit coupling is left out, though it is strong in the 5d shell of W, so any level or spin that involves that shell is less sure."], "caution": "Some of these results are doubtful; see the notes after them.", "structure": {"cell": {"a": 8.011, "b": 11.038, "c": 8.175}, "sites": [["Ba", "4a", 0, 0, 0], ["Ba", "4c", 0.25, 0.25, 0.25], ["Bi", "4b", 0, 0, 0.5], ["Bi", "4d", 0.25, 0.25, 0.75], ["O", "4e", 0, 0.25, 0.8512], ["O", "8h", 0, 0.0915, 0.2851], ["O", "16j", 0.204, 0.1192, 0.5673]], "relaxed_in": "r²SCAN", "starting_structure": "a guess, made by putting other elements into another crystal's structure, and relaxing or resizing it with learned potentials"}, "values": {"host_band_gap_eV": 1.43, "stable_charges": [1, 0], "further_charges_may_be_stable": true, "transition_levels": [{"charges": "+1/0", "above_valence_band_eV": null, "below_conduction_band_eV": null}]}, "ground_state": {"method": "r²SCAN", "program": "our DFT code", "energy_above_hull_meV_per_atom": 0, "magnetic_order": "none"}, "notes_on_the_results": {"notes": ["VASP then ran HSE06 on two of the defect's structures and on the perfect cell, with the atoms held. Those are the states that were stable in r²SCAN or might become so, with any other spin that lay lowest in PBEsol but that neither of the two could hold, and the hybrid hasn't tested any other charge. The valence-band top is the perfect cell's highest level, moved by r²SCAN's step from its k-point to the true top, and the gap of 1.4 eV is HSE06's by our DFT code. These values leave out spin–orbit coupling, which widens the ground state's gap by 0.03 eV.", "As the Fermi level rises through the gap, the defect's charge goes from +1 to 0. (+1/0) isn't settled: at a charge of 0, not every starting structure settled in the search for a distortion that traps its electron. It isn't known whether the defect can turn negative.", "Counting from the valence-band top, the study from r²SCAN's energies, in the same gap, has (+1/0) not settled.", "At a charge of +1, it has 6 O at 1.88 to 1.97 Å, where Bi had 6 O at 2.03 to 2.17 Å.", "In HSE06 some of the charge is in a band at a charge of 0, so that state is left out.", "Where W has a partly filled d or f shell, its levels are less sure, since its structures and spins come from semilocal functionals, and a hybrid too can misplace such a shell. At a charge of −1 the extra electrons spread widely from each of the search's usual starting structures that settled in PBEsol, whose conduction band lies too low. So four distorted starting structures were relaxed again at a k-point where that band lies 0.55 eV higher. None gave a settled structure with those electrons localised in the gap. A DX centre isn't ruled out.", "These further numbers aren't settled. A state at a charge of 0 isn't counted, since some of the charge is in a band. If it is counted, then by HSE06's own states, at +1 and 0, (+1/0) lies 0.23 eV inside the conduction band. The energy of so spread an electron depends on the cell. At its one k-point, the perfect crystal's lowest empty level lies 0.42 eV above the conduction-band bottom, and the electron gains up to 0.09 eV by exchange with itself.", "The remaining notes are on the crystal's structure and ground state.", "At its size, the gap in r²SCAN is typically 20 to 40% too narrow, by our tests, and can be under half the real one."], "on_the_method": {"known_error": "Twenty donors' levels were 0.13 eV from measured ones on average, but the eight deeper than 0.1 eV were 0.3 off and the worst 1.2."}}, "run_times": {"this_property": ["Our DFT code, r²SCAN single point (22 atoms, 3×3×3 k-mesh): 15 s on 4 vCPUs (AMD EPYC).", "Our DFT code, HSE06 single point with band energies (22 atoms, 48 k-points, bands at 3 k-points): 19 min on 16 vCPUs (AMD EPYC).", "Our DFT code, r²SCAN single point with band energies (22 atoms, 4×4×4 k-mesh, bands at 4 k-points): 18 s on 4 vCPUs (AMD EPYC).", "Our DFT code, r²SCAN DFPT Γ-point phonons, permittivity and Born charges with their ground state (22 atoms, 4×4×4 k-mesh, further k-points of its own for the field's response): 2.5 min on 16 vCPUs (AMD EPYC).", "pydefect, finite-size charge corrections, 11 runs: 2 to 3 s each on 4 vCPUs, summing to 25 s.", "Its runs, timed or not, include those on the perfect crystal, and the semilocal search for the defect's structures."]}}